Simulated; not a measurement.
{"formula": "Ca2YWO6", "space_group": "P2_1/c", "property": "band gap and magnetic moments under pressure", "method": {"name": "r²SCAN+U (U = 3 eV on W), from cells of slightly less and more volume with the shape and atoms relaxed, at 0 K", "program": "dft", "known_error": "In our tests of r²SCAN on nine mostly stiff crystals without moments, the gap's dE/d ln V was on average 1.0 eV from the measured one and its dE/dP 7 meV per GPa, though a soft crystal's error per GPa can be many times that, and those tests say nothing of a magnet's slopes."}, "notes": ["The slopes leave out spin–orbit coupling, which can change them.", "The remaining notes are on the crystal's structure and ground state.", "The gap in r²SCAN+U may be too narrow, but a U on Mo or W can also open a gap in a crystal that is really a metal.", "The magnetic orders were compared without spin–orbit coupling, which is strong on W, and can change which is lowest.", "r²SCAN+U can choose the wrong magnetic order, or give one to a crystal that really has none.", "A U can give moments to a compound with one d electron that really has none, as it does the metal SrVO₃, and VO₂, whose ions really pair."], "caution": "Some of these results are doubtful; see the notes after them.", "values": {"gap_slope_with_pressure_meV_per_GPa": null, "gap_slope_with_log_volume_eV": null, "least_direct_gap_slope_with_log_volume_eV": null, "log_moment_slope_with_log_volume": 0.5, "hydrostatic_bulk_modulus_GPa": 149}, "structure": {"cell": {"a": 5.567, "b": 5.792, "c": 9.861, "beta": 125.2}, "sites": [["Ca", "4e", 0.2396, 0.056, 0.7505], ["Y", "2a", 0, 0, 0], ["W", "2d", 0.5, 0, 0.5], ["O", "4e", 0.1644, 0.1759, 0.4495], ["O", "4e", 0.2572, 0.7092, 0.4363], ["O", "4e", 0.3773, 0.0488, 0.2654]], "relaxed_in": "r²SCAN+U (U = 3 eV on W)", "starting_structure": "a calculated one from the Alexandria database"}, "ground_state": {"method": "r²SCAN+U", "program": "dft", "energy_above_hull_meV_per_atom": 61, "band_gap_eV": 1.18, "band_gap_with_spin_orbit_eV": 1.18, "magnetic_order": "ferromagnetic", "kind_of_order_is_decided_in_this_method": false}, "notes_on_the_results": {"notes": ["With 2% less and more volume (steps of 0.02 in ln V), and the shape and atoms relaxed, in the same magnetic order, the pressure changes by +3.10 and −2.88 GPa, which is a bulk modulus of 149 GPa. Each 1% of volume changes a by 0.35%, b by 0.27% and c by 0.36%, and the angles too.", "The r²SCAN+U gap changes by +15 meV when squeezed and by +2 meV when stretched. Those make no single slope. The squeezed side alone gives a dE/d ln V of −0.77 eV and the stretched side 0.09, and neither counts as a result.", "The least direct gap changes by +1 meV when squeezed and by +16 meV when stretched. Those make no single slope. The squeezed side alone gives a dE/d ln V of −0.07 eV and the stretched side 0.82, and neither counts as a result.", "The integral of the spin density's size, which is 0.11 μB per atom, changes by −1.17% when squeezed and by +0.83% when stretched, so d ln m/d ln V is 0.50. The net moment doesn't change.", "The remaining notes are on the crystal's structure and ground state.", "The lowest calculated mixture of competing phases rests on the fitted energy of W, with which that metal's compounds are usually off by 0.1 eV for each of its atoms, and seldom by over 0.3. Alloys and other metal-rich compounds of W are left out in r²SCAN+U, and one of them might lower the mixture.", "The magnetic order is undecided, since the lowest states are too close to rank with confidence.", "The gap depends on the order: in r²SCAN+U and on the same k-points, another state, with opposed spins and no net moment, has a gap that is 0.35 eV wider."]}, "run_times": {"this_property": ["r²SCAN+U relaxation in a fixed cell, 7 runs (20 atoms, 150 k-points, spin-polarised): from 45 s (2 steps) to 1.9 min (6 steps) on 16 vCPUs, summing to 7.2 min.", "r²SCAN+U single point with band energies, 3 runs (20 atoms, 150 k-points, bands at 58 k-points, spin-polarised): 27 to 73 s each on 16 vCPUs, summing to 2.6 min.", "Together these used 2.6 vCPU-hours."]}}